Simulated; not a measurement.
{"formula": "RbNaMgO2", "space_group": "C2/c", "property": "orbital make-up of the electronic states", "method": {"name": "r²SCAN, with Löwdin's projections of the states", "program": "our DFT code", "known_error": "In our tests on 61 crystals, our DFT code and VASP agreed within 0.05 eV on a centre and 1 point on a share nine times in ten, but another choice of orbitals often changes a share by 10 to 60% of itself, and typically moves a centre by 0.1 eV, or by 0.3 for an early metal's d and 0.7 for a metal's p."}, "notes": ["Our DFT code projects the states on free atoms' orbitals, made orthogonal by Löwdin's method, and our own script averages over energy, so counts and shares are approximate.", "A shell's centre is the mean energy of the middle 80% of its filled states, over all its element's atoms, and its marks are the means around their 10% and 90% points. Its count includes its share of the bonds, so a formally empty shell has one too.", "What a shell has below the lowest energy that is counted, as in the 2s bands of N, O and F, is left out, so its count can be short.", "Energies are from the valence-band top, and states are counted down to −12 eV, or −17 for Rb 4p. A shell may have gaps between its marks, so its centre is a mean and needn't be a level. Weight in a distant band can pull a mark far out, and the centre too.", "The shares of the highest filled and the lowest empty state are means over any states that are degenerate with them. Those within 0.3 eV can differ, since a flatter band nearby can outweigh that state.", "These states are calculated without spin–orbit coupling, which would split Rb 4p.", "The remaining notes are on the crystal's structure and ground state.", "The gap in r²SCAN is typically 20 to 30% too narrow, by our tests."], "caution": "Some of these results are doubtful; see the notes after them.", "structure": {"cell": {"a": 6.739, "b": 10.09, "c": 5.498, "beta": 122.23}, "sites": [["Rb", "4e", 0, 0.1261, 0.25], ["Na", "4e", 0, 0.7697, 0.25], ["Mg", "4e", 0, 0.4937, 0.25], ["O", "8f", 0.1715, 0.3947, 0.1069]], "relaxed_in": "r²SCAN", "starting_structure": "a calculated one, made by putting other elements into a structure from the Materials Project or the Crystallography Open Database and relaxing it with the learned potential PET-OMat"}, "values": {"filled_shells": {"Rb 4p": {"electrons_per_atom": 6.0, "centre_eV": -10.39, "lower_mark_eV": -10.6, "upper_mark_eV": -10.1}, "O 2p": {"electrons_per_atom": 5.5, "centre_eV": -0.86, "lower_mark_eV": -2.0, "upper_mark_eV": -0.2}}, "shares_within_0.3_eV_of_the_valence_band_top_percent": {"O 2p": 97, "the rest": 3}, "shares_within_0.3_eV_of_the_conduction_band_bottom_percent": {"O 2p": 3, "the rest": 97}, "shares_of_the_highest_filled_state_percent": {"O 2p": 98, "the rest": 2}, "shares_of_the_lowest_empty_state_percent": {"the rest": 100}}, "ground_state": {"method": "r²SCAN", "program": "our DFT code", "energy_above_hull_meV_per_atom": 0, "magnetic_order": "none"}, "notes_on_the_results": {"notes": ["The highest energy at which Rb 4p holds most of the states is −10.05 eV, and the next band begins 7.70 eV above that.", "The rest of the states lies in shells that aren't named, such as most elements' outer s, or in no orbital, as between the atoms. At the conduction-band bottom it is so large that the named shells are a poor description. Most metals' empty p shells aren't projected on, so their neighbours' counts and shares take in part of that weight."]}, "run_times": {"this_property": ["Our DFT code, r²SCAN single point with density of states (10 atoms, 6×6×6 k-mesh, 12×12×12 k-mesh for the density of states): 31 s on 16 vCPUs (Intel Xeon)."]}}